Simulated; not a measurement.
{"formula": "Ca4PdAgAu2", "space_group": "R-3m", "property": "Mössbauer parameters", "of": {"nucleus": "197Au"}, "method": {"name": "r²SCAN", "program": "dft", "known_error": "Those of linear gold(I) were 11 to 38% too small, and those of square-planar gold(III) up to 1.9 mm/s off, most of all where the measured one is near zero."}, "notes": ["Spin–orbit coupling is left out, which can move the gradients at and beside Au. In our tests it moved some heavy elements' by next to nothing, and Bi's in Bi₂Se₃ by over half.", "The line was fitted to shifts from −1.47 to +2.45 mm/s, so one outside that range may be further off."], "structure": {"cell": {"a": 5.097, "c": 24.852}, "sites": [["Ca", "6c", 0, 0, 0.1217], ["Ca", "6c", 0, 0, 0.3719], ["Pd", "3a", 0, 0, 0], ["Ag", "3b", 0, 0, 0.5], ["Au", "6c", 0, 0, 0.2481]], "relaxed_in": "r²SCAN", "starting_structure": "a calculated one from the Alexandria database"}, "values": {"sites": {"Au": {"isomer_shift_mm_per_s": null, "quadrupole_splitting_mm_per_s": 0.07}}}, "ground_state": {"method": "r²SCAN", "program": "dft", "energy_above_hull_meV_per_atom": 38, "magnetic_order": "none"}, "notes_on_the_results": {"notes": ["The parameters are for atoms at rest. Velocities are for the γ ray of 77.3 keV. The splitting has the sign of eQVzz, for the ground level's tabulated quadrupole moment Q of +547 mb (Stone, IAEA, INDC(NDS)-0833, 2021).", "At Au the isomer shift comes out as +6.55 mm/s.", "At Au, a coarser mesh of k-points changes the quadrupole splitting by 0.02 mm/s.", "So its gradient, in 10²¹ V/m², isn't given as a value: Vzz = +0.67 along c (towards a neighbouring Ca) and η = 0.", "By Löwdin's projections in the DFT code, Au's d orbitals hold 9.70 electrons, and dxy + dx²−y² − (dxz + dyz)/2 − dz² is 0.00, with z along the axis of Vzz. These counts move charge from anions to cations, so they compare only between sites with like neighbours, and to about 0.03 electron. A positive imbalance makes Vzz more positive, but uneven p orbitals, which aren't counted, often outweigh it.", "The isomer shift is against a source in Pt, from the density at the nucleus by a straight line that is fitted to the measured shifts of 12 sites. It misses those by nearly a fifth of their range, so the shift isn't given as a value."]}, "run_times": {"this_property": ["r²SCAN single point with electric field gradients (8 atoms, 2,048 k-points): 79 s on 4 vCPUs (Intel Xeon).", "r²SCAN single point with electric field gradients on a coarser k-mesh as a check (8 atoms, 1,323 k-points): 90 s on 4 vCPUs (Intel Xeon).", "r²SCAN single point (8 atoms, 500 k-points): 19 s on 4 vCPUs (AMD EPYC).", "Together these used 13 vCPU-minutes."]}}